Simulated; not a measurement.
{"formula": "SiC", "space_group": "R3m", "property": "large polarons", "method": {"name": "r²SCAN, by Fröhlich's model and Feynman's solution of it, from the band masses, the Born charges and the vibrations at Γ", "program": "our DFT code", "known_error": "In our tests on six simple semiconductors and halides, the electrons' coupling lay within 20% of the value that follows from measurements in five (listed by Devreese, arXiv:cond-mat/0004497) and was half of it in CuCl (whose measured phonon we took from memory), and holes, edges of d or f bands and compounds of Pb, Bi or Po weren't tested."}, "notes": ["Masses are in electron masses, at the polar phonons' energy from each band edge, and α is the Fröhlich coupling. The model leaves out short-range forces, which can trap a carrier whatever its α.", "Here k is in the reciprocal vectors of the cell that is given.", "The remaining notes are on the crystal's structure and ground state.", "The gap in r²SCAN is typically 20 to 30% too narrow, by our tests."], "caution": "The crystal's structure or ground state is in some doubt; see the notes after the results.", "structure": {"cell": {"a": 3.079, "c": 52.864}, "sites": [["Si", "3a", 0, 0, 0], ["Si", "3a", 0, 0, 0.0953], ["Si", "3a", 0, 0, 0.2381], ["Si", "3a", 0, 0, 0.381], ["Si", "3a", 0, 0, 0.5238], ["Si", "3a", 0, 0, 0.6191], ["Si", "3a", 0, 0, 0.8095], ["C", "3a", 0, 0, 0.0357], ["C", "3a", 0, 0, 0.131], ["C", "3a", 0, 0, 0.2739], ["C", "3a", 0, 0, 0.4168], ["C", "3a", 0, 0, 0.5595], ["C", "3a", 0, 0, 0.6548], ["C", "3a", 0, 0, 0.8453]], "relaxed_in": "r²SCAN", "starting_structure": "a calculated one from the Materials Project"}, "values": {"electron_frohlich_coupling": 0.451, "electron_polaron_binding_meV": 55, "electron_polaron_mass_m_e": 0.57, "hole_frohlich_coupling": 0.61, "hole_polaron_binding_meV": 74, "hole_polaron_mass_m_e": null, "mean_longitudinal_polar_phonon_meV": 121}, "ground_state": {"method": "r²SCAN", "program": "our DFT code", "energy_above_hull_meV_per_atom": 0, "magnetic_order": "none"}, "notes_on_the_results": {"notes": ["ε∞ is 6.60 and ε₀ is 9.92, and 1/ε∞ − 1/ε₀, as a mean over directions, is 0.0506. The longitudinal polar modes that screen most lie at about 121 meV.", "Electrons, at the zone-boundary point k = (0, 0.5, 1): the conductivity mass is 0.51, and α uses ⟨√m⟩² = 0.71. Summed over the polar modes, α is 0.45, and with a mean phonon of 121 meV the length √(ħ/2mω) is 6.7 Å. The polaron is bound by 54.9 meV, and its mass is 0.57. With the band's anisotropy, the coupling adds to the polaron's mass, to first order, as α = 0.63 would in a round band. By direction and band, the masses run from about 0.25 to 10 or more, so one mass stands for them only roughly.", "Holes, at Γ: the conductivity mass is 1.4, and α uses ⟨√m⟩² = 1.3, over 3 bands. Summed over the polar modes, α is 0.61, and with a mean phonon of 121 meV the length √(ħ/2mω) is 4.9 Å. That is only a few atomic spacings, so the model's values are rough. The polaron is bound by 74.3 meV, and its mass is 1.6. By direction and band, the masses run from about 0.28 to 2.5 or more, so one mass stands for them only roughly. By another interpolation of the bands, summed over the whole zone with any other valleys, the conductivity mass is about 1.3 instead, so the polaron's mass counts as no value.", "Each band within 0.12 eV of an edge is calculated out to 0.4 Å⁻¹ from it, and interpolated smoothly between the calculated directions. The conductivity mass is from the carriers' mean squared speed in those bands, by Boltzmann's weights. Their kT is set to two fifths of the phonons' energy, so that a parabolic band's current would be carried at that energy.", "For the coupling and the range of masses, a band is taken as a parabola in each direction, which understates α and the polaron's mass where it flattens further out. Where it doesn't reach the phonons' energy, the parabola is fitted where it comes nearest to that, and is rough. In the coupling, a split-off band counts by its Boltzmann factor at 300 K, or is left out if it's over 0.04 eV away and flat in some direction. A polaron's mass is the conductivity mass times the factor that Feynman's whole solution gives for the ellipsoid that best fits its band.", "The remaining notes are on the crystal's structure and ground state.", "Another structure of this formula is level with the crystal within the error of its estimate. The estimate rests on a stored DFT result in VASP's r²SCAN, shifted by a fit to the scale of our DFT code's r²SCAN. Only the shift depends on a structure that a learned potential relaxed."]}, "run_times": {"this_property": ["Our DFT code, r²SCAN DFPT Γ-point phonons, permittivity and Born charges with their ground state (14 atoms, 64 k-points, further k-points of its own for the field's response): 23 s on 16 vCPUs (AMD EPYC).", "Our DFT code, r²SCAN single point with band energies, 3 runs (14 atoms, 64 k-points): from 12 s (bands at 56 k-points) to 29 s (bands at 169 k-points) on 4 vCPUs, summing to 54 s.", "Together these used 9.7 vCPU-minutes."]}}